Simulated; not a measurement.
{"formula": "Tl3AgBe2F8", "space_group": "P-3m1", "property": "relaxed structure and formation energy", "method": {"name": "r²SCAN", "program": "our DFT code", "known_error": "On oxides and halides in our tests, it missed measured formation enthalpies by 0.07 eV per atom and volumes by 1% on average. Its competing phases and elements may have used any of our builds. Put on one zero, their energies agreed within 0.13 meV per atom in nine of ten, but about one magnetic run in fifty ended in another state."}, "notes": ["A learned potential took the relaxation's first steps, and DFT finished it. No distortion of lower symmetry was looked for, except any that an order of spins or orbitals brings, so the crystal may be unstable against one.", "The values with spin–orbit coupling rest on a further run, with no atom moved. All the others leave it out. In our tests on six compounds, our DFT code and VASP differed by 0.01 eV per atom on average in the coupling's effect on the formation energy.", "The hull is built from a list of measured and predicted phases of these elements, in the same method. Most of those were relaxed by a learned potential and then loosely by DFT, which in a few left the potential's cell as it was.", "In our tests the cohesive energies of 22 transition metals missed by 0.4 eV per atom on average, and a compound carries its elements' errors in proportion.", "Without spin–orbit coupling, which lowers free atoms of Tl, Pb, Bi and Po, the cohesive energy is too high.", "A label such as Tl1 counts that element's sites, in the structure's order.", "The formation energy is relative to hcp Tl, fcc Ag, hcp Be and F₂ molecules.", "Our list of phases has no other structure of this formula, so none was compared.", "r²SCAN puts Cu's and Ag's filled d levels too high, so such a compound's gap is typically 1 to 2 eV too narrow, and can close.", "With spin–orbit coupling a gap in r²SCAN is usually too narrow, so it needn't be nearer the real one than the gap without."], "structure": {"cell": {"a": 5.746, "c": 7.573}, "sites": [["Tl", "1a", 0, 0, 0], ["Tl", "2d", "1/3", "2/3", 0.3264], ["Ag", "1b", 0, 0, 0.5], ["Be", "2d", "1/3", "2/3", 0.789], ["F", "2d", "1/3", "2/3", 0.9904], ["F", "6i", 0.1864, 0.8136, 0.7143]], "relaxed_in": "r²SCAN", "before_relaxation": {"source": "a guess, made by putting other elements into another crystal's structure, and relaxing or resizing it with learned potentials", "space_group": "P-3m1", "cell": {"a": 5.767, "c": 7.527}, "sites": [["Tl", "1a", 0, 0, 0], ["Tl", "2d", "1/3", "2/3", 0.3254], ["Ag", "1b", 0, 0, 0.5], ["Be", "2d", "1/3", "2/3", 0.7837], ["F", "2d", "1/3", "2/3", 0.9863], ["F", "6i", 0.187, 0.813, 0.7088]]}}, "values": {"formation_energy_eV_per_atom": -2.527, "energy_above_hull_meV_per_atom": 2, "cohesive_energy_eV_per_atom": 4.22, "band_gap_eV": 3.85, "gap_is_direct": true, "least_direct_gap_eV": 3.85, "density_g_per_cm3": 6.83, "volume_Å3_per_atom": 15.47, "magnetic_order": "none", "formation_energy_with_spin_orbit_eV_per_atom": -2.484, "band_gap_with_spin_orbit_eV": 3.63, "least_direct_gap_with_spin_orbit_eV": 3.63, "dimensions_of_bonding": 3, "is_polar": false, "nearest_neighbours_Å": {"Be–F": 1.53, "Ag–F": 2.46, "Tl–F": 2.54}, "neighbours": {"Tl1": "12 F (6 at 2.85 and 6 at 3.32 Å)", "Tl2": "7 F (1 at 2.54 and 6 at 2.90 Å) [3 more F at 3.28 Å]", "Ag": "6 F at 2.46 Å [AgF₆ octahedron, angles 81 to 99°]", "Be": "4 F (1 at 1.53 and 3 at 1.57 Å) [BeF₄ tetrahedron]", "F1": "1 Be at 1.53 Å and 4 Tl (1 at 2.54 and 3 at 3.32 Å)", "F2": "1 Be at 1.57 Å, 1 Ag at 2.46 Å and 3 Tl (1 at 2.85 and 2 at 2.90 Å)"}, "shortest_distances_of_other_pairs_Å": {"Tl–Be": 3.43, "Tl–Ag": 3.57, "Ag–Be": 3.97}, "lowest_mixture_of_other_formulas": [{"formula": "Tl2BeF4", "space_group": "Pnma", "share_of_atoms": 0.5, "formation_energy_eV_per_atom": -2.64, "structure_is_from": "the Materials Project"}, {"formula": "TlAgBeF4", "space_group": "P2_1/m", "share_of_atoms": 0.5, "formation_energy_eV_per_atom": -2.417, "structure_is_from": "Alexandria"}], "energy_above_that_mixture_meV_per_atom": 2}, "notes_on_the_results": {"notes": ["Through its 12 F, Tl1 shares faces with 6 Tl and 2 Ag, and edges with 6 Tl and 6 Be. Through its 7 F, Tl2 shares faces with 3 Tl, edges with 3 Ag and 3 Be, and corners with 6 Tl and 1 Be. Through its 6 F, Ag shares faces with 2 Tl, edges with 6 Tl, and corners with 6 Be. Through its 4 F, Be shares edges with 6 Tl, and corners with 1 Tl and 3 Ag.", "The relaxed crystal is itself among the listed phases, one built by analogy with a form of NaTl₃Be₂F₈.", "No moments survive from a start with parallel spins.", "The band gap is direct, at L. The valence bands are as high at M, to within 0.01 eV."]}, "run_times": {"relaxation_and_ground_state": ["The learned potential PET-MAD, first guess at the structure, which DFT may not use (14 atoms): 16 s on 4 vCPUs (AMD EPYC).", "Our DFT code, r²SCAN single point, 2 runs (14 atoms): 5 s (36 k-points) and 7 s (48 k-points, spin-polarised) on 4 vCPUs (AMD EPYC).", "Our DFT code, r²SCAN relaxation (14 atoms, 48 k-points, 7 steps): 11 s on 4 vCPUs (AMD EPYC).", "Our DFT code, r²SCAN relaxation (14 atoms, 240 k-points, 2 steps): 5 s on 16 vCPUs (AMD EPYC).", "Our DFT code, r²SCAN single point with band energies, 2 runs (14 atoms, 48 k-points): 5 s (bands at 13 k-points) and 6 s (bands at 39 k-points) on 4 vCPUs (AMD EPYC).", "Our DFT code, r²SCAN+SOC single point with band energies, 2 runs (14 atoms, 36 k-points): 5 s (bands at 10 k-points) and 11 s (with a search for the band edges over many further k-points) on 16 vCPUs.", "Together these used 8.9 vCPU-minutes."]}}